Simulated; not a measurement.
{"formula": "RbBr", "space_group": "Fm-3m", "property": "an insulator's onset of absorption, refractive index and limiting solar efficiency", "method": {"name": "an absorption spectrum, starting from the crystal as relaxed in r²SCAN+rVV10", "program": "dft", "settings": {"gap": "G0W0", "wavelength": 589, "thickness": 500}, "run_in": "r²SCAN+rVV10", "by_quantity": ["optical gap: r²SCAN+rVV10 with independent particles and G₀W₀'s gap, where absorption reaches 1 per μm", "band gap: G₀W₀ from r²SCAN", "birefringence: r²SCAN+rVV10 with independent particles and G₀W₀'s gap, at 589 nm; in size", "birefringence: r²SCAN+rVV10 with independent particles and G₀W₀'s gap, at long wavelengths; in size", "electronic permittivity: r²SCAN+rVV10 with independent particles and G₀W₀'s gap", "refractive index: r²SCAN+rVV10 with independent particles and G₀W₀'s gap, at 589 nm", "refractive index: r²SCAN+rVV10 with independent particles and G₀W₀'s gap, at long wavelengths"], "in_general": "Direct transitions are summed as independent particles, usually on r²SCAN's bands, and all are moved by one shift, to the chosen method's least direct gap. Excitons, local fields, phonons and spin–orbit coupling are left out. Abbe numbers are typically a quarter too high, and absorption near the edge is often only half the measured. The DFT code gives the shifted dielectric function and the gap's transitions, from few k-points, since it interpolates by k·p theory. Our own scripts work out the absorption, indices, Kane energy and a film's limiting efficiency under NREL's ASTM G173 spectrum.", "caveats": ["A shift to G₀W₀'s gap, with no excitons to draw the absorption back down, tends to make the index and its dispersion too low, most where the gap is wide."]}, "notes": ["A shift to G₀W₀'s gap, with no excitons to draw the absorption back down, tends to make the index and its dispersion too low, most where the gap is wide. Our tests of the index and the Abbe number were with HSE06's gap."], "values": {"photon_energy_at_which_absorption_reaches_1_per_μm_in_eV": 7.41, "height_of_the_onset_of_absorption_above_the_band_gap_in_eV": 0.0, "Kane_energy_of_the_transition_across_the_least_direct_gap_in_eV": 6.99, "spread_of_the_onset_of_absorption_between_polarisations_in_eV": 0, "absorption_coefficient_at_589_nm_in_per_μm": 0, "limiting_solar_efficiency_of_a_film_500_nm_thick_in_%": 0, "refractive_index_at_589_nm": 1.54, "refractive_index_at_589_nm_if_that_lies_below_the_direct_gap": 1.54, "long-wave_refractive_index_by_independent_particles": 1.53, "electronic_permittivity_by_independent_particles": 2.33, "birefringence_at_589_nm": 0, "birefringence_at_589_nm_if_that_lies_below_the_direct_gap": 0, "long-wave_birefringence_by_independent_particles": 0, "Abbe_number": 59.7, "band_gap_by_G₀W₀_to_which_the_spectrum_is_moved_in_eV": 7.41}, "structure": {"cell": {"a": 6.847}, "sites": [["Rb", "4a", 0, 0, 0], ["Br", "4b", 0.5, 0.5, 0.5]], "relaxed_in": "r²SCAN+rVV10", "starting_structure": "a measured one from the Crystallography Open Database"}, "notes_on_the_results": {"notes": ["Optical spectrum by independent particles, in the DFT code with r²SCAN+rVV10, without excitons, local fields, phonons or spin–orbit coupling. Every transition is moved up by 2.54 eV, which makes the least direct gap the same as in G₀W₀ from r²SCAN, 7.41 eV. That is also its band gap.", "The transition across r²SCAN+rVV10's least direct gap, at Γ, is allowed: its Kane energy 2|p|²/m is 6.99 eV, as a mean over polarisations. That is summed over the 3 transitions within about 0.03 eV of the lowest.", "Averaged over polarisations, absorption reaches 1 per μm (10⁴ cm⁻¹) at 7.41 eV, which is at the band gap of 7.41 eV, and 10 per μm at 7.89 eV. At 589 nm (2.10 eV) there is none.", "Up to 14 eV, the mean ε₂ has peaks of 4.5 at 10.1 eV and 4.4 at 12.5 eV.", "With the ions held, the mean permittivity is 2.33 in the static limit, for a long-wave index of 1.53. At 589 nm the refractive index is 1.54. The index rises by 0.0090 from 656 to 486 nm, for an Abbe number of 59.7.", "So wide a gap takes little sunlight: a film 500 nm thick would have a limiting efficiency of 0.0%."]}, "run_times": {"this_calculation": ["G₀W₀@r²SCAN quasiparticle energies with their ground state, 6 runs (2 atoms): from 3 s (2×2×2 k-mesh, 190 bands, 100 eV screening cutoff) to 7.5 min (2×2×2 k-mesh, 1,471 bands, 400 eV screening cutoff) on 4 vCPUs (Intel Xeon), summing to 8.5 min.", "r²SCAN+rVV10 single point with band energies (2 atoms, 5×5×5 k-mesh, bands at 7 k-points): 2 s on 4 vCPUs (Intel Xeon).", "r²SCAN+rVV10 single point with independent-particle optics, 2 runs (2 atoms, 6×6×6 k-mesh): 5 s (15 empty bands) and 8 s (1 k-point for the optics, 8 empty bands) on 4 vCPUs (Intel Xeon).", "Together these used 35 vCPU-minutes."]}}